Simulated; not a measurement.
{"formula": "Li2EuSiO4", "space_group": "P3_121", "property": "relaxed structure and formation energy", "method": {"name": "r²SCAN", "program": "dft", "known_error": "On oxides and halides in our tests, it missed measured formation enthalpies by 0.07 eV per atom and volumes by 1% on average. Its competing phases and elements may have used any of our builds. Put on one zero, their energies agreed within 0.13 meV per atom in nine of ten, but about one magnetic run in fifty ended in another state."}, "notes": ["A learned potential took the relaxation's first steps, and DFT finished it. No distortion of lower symmetry was looked for, except any that an order of spins or orbitals brings, so the crystal may be unstable against one.", "The hull is built from a list of measured and predicted phases of these elements, in the same method. Most of those were relaxed by a learned potential and then loosely by DFT, which in a few left the potential's cell as it was.", "A label such as O1 counts that element's sites, in the structure's order.", "r²SCAN can make the volume of a compound of divalent Eu 5% too small.", "r²SCAN can choose the wrong magnetic order, or give one to a crystal that really has none."], "structure": {"cell": {"a": 5.005, "c": 12.415}, "sites": [["Li", "6c", 0.0721, 0.4071, 0.4208], ["Eu", "3a", 0.4186, 0, "1/3"], ["Si", "3b", 0.2786, 0, "5/6"], ["O", "6c", 0.035, 0.4869, 0.0601], ["O", "6c", 0.0674, 0.7596, 0.4965]], "relaxed_in": "r²SCAN", "before_relaxation": {"source": "a calculated one from the Materials Project", "space_group": "P3_121", "cell": {"a": 5.051, "c": 12.488}, "sites": [["Li", "6c", 0.073, 0.4069, 0.4208], ["Eu", "3a", 0.4212, 0, "1/3"], ["Si", "3b", 0.2772, 0, "5/6"], ["O", "6c", 0.0359, 0.4864, 0.0599], ["O", "6c", 0.0687, 0.7606, 0.4959]]}}, "values": {"formation_energy_eV_per_atom": -2.864, "energy_above_hull_meV_per_atom": 0, "cohesive_energy_eV_per_atom": 5.53, "band_gap_eV": 0.28, "gap_is_direct": true, "least_direct_gap_eV": 0.28, "density_g_per_cm3": 4.77, "volume_Å3_per_atom": 11.22, "magnetic_order": "ferromagnetic", "kind_of_order_is_decided_in_this_method": true, "net_moment_μB_per_formula_unit": 7.0, "dimensions_of_bonding": 3, "is_polar": false, "nearest_neighbours_Å": {"Si–O": 1.64, "Li–O": 1.93, "Eu–O": 2.55}, "neighbours": {"Li": "4 O at 1.93 to 2.01 Å [LiO₄, with angles of 97 to 132°]", "Eu": "8 O at 2.55 to 2.65 Å", "Si": "4 O (2 at 1.64 and 2 at 1.65 Å) [SiO₄ tetrahedron, angles 107 to 113°]", "O1": "1 Si at 1.64 Å, 2 Li at 1.95 and 1.98 Å and 2 Eu at 2.64 and 2.65 Å", "O2": "1 Si at 1.65 Å, 2 Li at 1.93 and 2.01 Å and 2 Eu at 2.55 and 2.63 Å"}, "shortest_distances_of_other_pairs_Å": {"Li–Eu": 2.8, "Li–Si": 2.98, "Eu–Si": 3.26, "Li–Li": 3.41}, "lowest_mixture_of_other_formulas": [{"formula": "Li4SiO4", "space_group": "P-1", "share_of_atoms": 0.562, "formation_energy_eV_per_atom": -2.551, "structure_is_from": "the Materials Project"}, {"formula": "Eu2SiO4", "space_group": "P2_1/c", "share_of_atoms": 0.438, "formation_energy_eV_per_atom": -3.23, "structure_is_from": "the Materials Project"}], "energy_above_that_mixture_meV_per_atom": -16}, "notes_on_the_results": {"notes": ["Through its 4 O, Li shares a face with 1 Eu, edges with 2 Eu, and corners with 4 Li (Li–O–Li 120 to 125°), 1 Eu and 4 Si. Through its 8 O, Eu shares faces with 2 Li, edges with 4 Li and 2 Si, and corners with 2 Li, 8 Eu and 4 Si. Through its 4 O, Si shares edges with 2 Eu, and corners with 8 Li and 4 Eu.", "The formation energy is relative to bcc Li, distorted bcc Eu (antiferromagnetic in r²SCAN), diamond Si and O₂ molecules.", "Another structure of this formula, one built by analogy with a form of Li₂CaSiO₄, in space group I-42m, lies 5 meV per atom above the crystal, which counts as a tie, and its volume is about 2% smaller.", "The relaxed crystal is itself among the listed phases, one from the Materials Project, and the Materials Project or the COD lists a sample in its space group.", "The band gap is direct, at Γ. Both edges of the gap belong to the majority spin. r²SCAN puts europium's filled 4f states too high, so the real gap may be much wider than r²SCAN's."]}, "run_times": {"relaxation_and_ground_state": ["The learned potential PET-OMat, first guess at the structure, which DFT may not use (24 atoms): 12 s on 4 vCPUs (AMD EPYC).", "r²SCAN single point, 2 runs (24 atoms, spin-polarised): 23 s (72 k-points, light settings) and 27 s (50 k-points) on 4 vCPUs (AMD EPYC).", "r²SCAN single point, 10 runs (spin-polarised): from 12 s (24 atoms, 144 k-points) to 44 s (48 atoms, 128 k-points) on 16 vCPUs (AMD EPYC), summing to 4.3 min.", "r²SCAN relaxation (24 atoms, 72 k-points, spin-polarised, 4 steps): 13 s on 16 vCPUs (AMD EPYC).", "r²SCAN single point with band energies, 2 runs (24 atoms, 256 k-points, spin-polarised): 24 s (bands at 3 k-points) and 57 s (bands at 77 k-points) on 16 vCPUs (AMD EPYC).", "Together these used 98 vCPU-minutes."]}}